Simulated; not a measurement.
{"formula": "MoFeRuZn", "space_group": "F-43m", "property": "optical response and colour of a metal", "method": {"name": "r²SCAN", "program": "dft", "known_error": "In our tests on 21 metals, its reflectance near 633 nm missed the measured one by 4 percentage points in the median, but by 19 to 28 in copper, TiN and AuAl₂, and in an earlier test by 38 in VN."}, "notes": ["The spectrum is that of independent particles, without local fields or spin–orbit coupling. The free electrons' damping isn't calculated, but taken as 0.1 eV. The transitions between bands are smeared by 0.1 eV, and their lifetimes, which would smooth peaks and dips, are left out.", "A reflectance is a flat surface's at normal incidence, and the colour is that of its mirror reflection in daylight. They and ε are means over polarisations. The film is free-standing and has that mean ε, and the sunlight is AM1.5G. The sphere is far smaller than the wavelength, and a value for a range is a mean over photon energy. The dip is the lowest clear local minimum from 390 to 750 nm, and its place is only rough.", "These are the figures of the magnetic order that is given, and can change much with that order. The plasma energy and colour can be far off if the moments are false. Its magnetic order, with its orbitals, has less symmetry than the structure, and so adds to any difference between polarisations. Domains, or warmth, would average that part out.", "The lowest plasmon is taken as the first energy at which ε₁ rises through zero with an ε₂ under 2, or under 5 if that zero is sharp. The strongest peak of energy loss can lie far higher. Over 8 eV ε₁ often grazes zero, so the plasmon can be many eV wide, and another zero could have counted. Its energy hasn't been tested against measurement.", "The remaining notes are on the crystal's structure and ground state.", "r²SCAN puts the magnetic metals Cr, Fe and Co too low in energy beside many of their compounds, so one that has been made can seem unstable, most of all where that element is among its competing phases.", "r²SCAN can give a metal moments that are too large, or that the real one lacks, and can choose the wrong order."], "caution": "The crystal's structure or ground state is in some doubt; see the notes after the results.", "values": {"unscreened_plasma_energy_of_free_electrons_eV": 2.38, "lowest_plasmon_eV": 15.85, "interband_onset_eV": null, "reflectance_percent": {"450 nm": 61, "550 nm": 59, "633 nm": 57, "650 nm": 57}, "permittivity_at_633_nm": {"ε1": 7.8, "ε2": 29}, "dip_in_reflectance": {"wavelength_nm": 650, "reflectance_percent": 57}, "interband_ε2": {"0.5 eV": 86, "0.75 eV": 71, "1 eV": 50, "1.25 eV": 41, "1.5 eV": 38, "2 eV": 30, "3 eV": 24, "5 eV": 9.5}, "colour_CIELAB": {"L*": 81, "a*": -2, "b*": -2, "C*": 2}, "sunlight_absorbed_by_an_opaque_piece_percent": 38, "daylight_through_a_10_nm_film_percent": 13, "width_of_hyperbolic_range_eV": null, "absorption_of_a_small_sphere_in_water_um2_per_um3": {"400 to 700 nm": 8.8, "700 to 1350 nm": 3.7}, "mean_interband_ε2_from_800_to_2500_nm": 55}, "structure": {"cell": {"a": 6.019}, "sites": [["Mo", "4a", 0, 0, 0], ["Fe", "4c", 0.25, 0.25, 0.25], ["Ru", "4d", 0.75, 0.75, 0.75], ["Zn", "4b", 0.5, 0.5, 0.5]], "relaxed_in": "r²SCAN", "starting_structure": "a calculated one from the Open Quantum Materials Database"}, "ground_state": {"method": "r²SCAN", "program": "dft", "energy_above_hull_meV_per_atom": 127, "magnetic_order": "antiferromagnetic"}, "notes_on_the_results": {"notes": ["The mean ε₁ first rises through zero at 0.11 eV, but with an ε₂ of 441 that is too damped to count as a plasmon. The lowest zero that is sharp, or has little loss, is the plasmon at 15.85 eV.", "The mean ε₂ of the transitions between bands is already over 1 at 0.3 eV, the lowest energy that is looked at, so no onset is given. A clear window, in which it stays under 1 just above the plasmon, is looked for only where the plasmon lies under 5 eV.", "At 633 nm, depending on the polarisation, the reflectance runs from 54 to 58%, a contrast of 4 points.", "The absorption of a small sphere of it in water has no strong, clear peak between 0.5 and 5 eV, but rises to 54 μm² per μm³ by 5 eV. The sphere's plasmon needs ε₁ near −3.5 and a small ε₂.", "From 0.50 eV to 0.88 eV, ε₁ is negative for one polarisation and positive for another, and that is the widest of several such stretches. But to count as hyperbolic it has to be larger in size than ε₂ in both, and no such range is 0.05 eV wide. Within that stretch it comes nearest at 0.80 eV, where ε is −2.0 + 61i along c and 8.0 + 74i along b.", "The order of its spins splits polarisations that the structure makes alike, so its contrast between polarisations and any hyperbolic range may owe something to that order, and aren't given as values.", "The remaining notes are on the crystal's structure and ground state.", "In its magnetic order, a distortion strains the crystal by up to 0.4%, which is averaged out in the structure that is given."]}, "run_times": {"this_property": ["r²SCAN single point with independent-particle optics (8 atoms, 768 k-points, 384-point k-mesh for the optics, 124 bands, k·p interpolation between the k-points, spin-polarised): 3.6 min on 4 vCPUs (Intel Xeon)."]}}